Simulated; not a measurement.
{"formula": "SrGeSe2", "space_group": "Pmn2_1", "property": "spin–orbit splittings at the band edges", "method": {"name": "r²SCAN with spin–orbit coupling", "program": "dft", "known_error": "In our tests on 11 semiconductors with no atom heavier than tellurium, r²SCAN's split-off energies were typically 5% under the measured ones (in Carrier and Wei, arXiv:cond-mat/0403409), while its gaps are usually too narrow, and its spin splittings have had only one test against measurement (Sakano et al., arXiv:1205.3005)."}, "notes": ["The bands, and so the gap, were made self-consistent with spin–orbit coupling, with no atom moved.", "Coordinates of k are in the reciprocal axes of the conventional cell.", "The remaining notes are on the crystal's structure and ground state.", "The gap in r²SCAN+rVV10 is typically 20 to 30% too narrow, by our tests."], "values": {"r²SCAN_gap_without_the_coupling_eV": 1.31, "r²SCAN_gap_with_the_coupling_eV": 1.25, "valence_top_at": "near k = (0.05, 0.5, 0.42)", "conduction_bottom_at": "near k = (0.03, 0.23, 0.43)", "valence_spin_splitting_meV": 83, "conduction_spin_splitting_meV": 49}, "structure": {"cell": {"a": 4.151, "b": 11.959, "c": 4.4}, "sites": [["Sr", "2a", 0, 0.1334, 0], ["Ge", "2a", 0, 0.6182, -0.0122], ["Se", "2a", 0, 0.3912, 0.8638], ["Se", "2a", 0, 0.8696, 0.002]], "relaxed_in": "r²SCAN+rVV10", "starting_structure": "a calculated one from the Open Quantum Materials Database"}, "ground_state": {"method": "r²SCAN+rVV10", "program": "dft", "energy_above_hull_meV_per_atom": 114, "magnetic_order": "none"}, "notes_on_the_results": {"notes": ["Without the coupling, neither edge is a threefold level that lies clear of the other bands, so no split-off energy is given.", "Spins at the valence edge: the band's two branches lie 83 meV apart. The edge lies 0.143 Å⁻¹ from the zone-boundary point k = (0, 0.5, 0.5), where time reversal makes them meet, and 214 meV higher than the band there. That is more than the splitting, so the edge has been moved by something else, and no linear coefficient describes it.", "Spins at the conduction edge: the band's two branches lie 49 meV apart. The edge lies 0.166 Å⁻¹ from the zone-boundary point k = (0, 0, 0.5), where time reversal makes them meet, and 207 meV lower than the band there. That is more than the splitting, so the edge has been moved by something else, and no linear coefficient describes it.", "The remaining notes are on the crystal's structure and ground state.", "Another structure of this formula, one from OQMD in space group Pmc2_1, lies 72 meV per atom below the crystal."]}, "run_times": {"this_property": ["r²SCAN single point, 2 runs (8 atoms): 12 s (50 k-points) and 19 s (196 k-points) on 4 vCPUs (AMD EPYC).", "r²SCAN single point with band energies, 3 runs (8 atoms, 50 k-points): from 18 s (bands at 86 k-points) to 19 s (bands at 56 k-points) on 4 vCPUs (AMD EPYC), summing to 56 s.", "r²SCAN+SOC single point with band energies (8 atoms, 50 k-points, with a search for the band edges over many further k-points): 34 s on 16 vCPUs (AMD EPYC).", "Together these used 15 vCPU-minutes."]}}